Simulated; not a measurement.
{"formula": "ZnS", "space_group": "P6_3mc", "property": "surface energy and band edges", "of": {"face": "(1 0 -1 0)", "termination": "ZnS, with ZnS at 1.10 Å beneath it as cut"}, "method": {"name": "r²SCAN on a slab, with HSE06 for the band edges that are marked so", "program": "dft", "known_error": "In our tests on ten faces, ionisation energies were on average 0.4 eV off in HSE06 and 0.8 in r²SCAN, and up to 1.1 and 1.7 too low (MgO), and seven faces' affinities 0.3 and 0.4 eV off on average, and up to 0.9 and 1.2; the surface energy is untested."}, "notes": ["The cut breaks 8.4 Zn–S (2.33 Å) bonds per nm², for the two new faces together.", "The slab is bare and stoichiometric. A learned potential (PET-OMat) chose its cut and starting positions, from which r²SCAN relaxed it, with its middle held. A reconstruction may have been missed.", "The remaining notes are on the crystal's structure and ground state.", "The gap in r²SCAN is typically 20 to 30% too narrow, by our tests."], "values": {"surface_energy_J_per_m2": 0.5, "ionisation_energy_eV": 6.34, "electron_affinity_eV": 3.56, "ionisation_energy_hse06_eV": 6.79, "electron_affinity_hse06_eV": 3.35, "gap_at_face_eV": 2.78, "tensile_surface_stress_averaged_over_directions_N_per_m": 0.1, "outer_atoms_move_out_from_slab_middle_A": {"Zn": -0.52, "S": 0.14}}, "measured": ["Measured on ZnS (cubic, F-43m): electron affinity 3.9 eV (298 K).", "Measured on ZnS (zincblende, F-43m): electron affinity 3.9 eV.", "Measured on ZnS (phase not stated): ionisation energy 7.5 eV.", "Measured on ZnS (phase not stated): ionisation energy 7.5 eV (photothreshold)."], "structure": {"cell": {"a": 3.806, "c": 6.245}, "sites": [["Zn", "2b", "1/3", "2/3", 0], ["S", "2b", "1/3", "2/3", 0.3743]], "relaxed_in": "r²SCAN", "starting_structure": "a measured one from the Crystallography Open Database", "slab": {"atoms": 28, "thickness_A": 23.1, "surface_cell": {"a": 3.81, "b": 6.24, "gamma": 90.0}}}, "ground_state": {"method": "r²SCAN", "program": "dft", "energy_above_hull_meV_per_atom": 0, "magnetic_order": "none"}, "run_times": {"this_property": ["The learned potential PET-OMat, first guess at the structure, which DFT may not use (4 atoms): 9 s on 4 vCPUs (AMD EPYC).", "The learned potential PET-OMat, screening and relaxations of candidate slabs, 3 runs (at most 128 atoms): from 19 s (1 face) to 78 s (12 faces) on 16 vCPUs (Intel Xeon), summing to 2.1 min.", "r²SCAN relaxation in a fixed cell, 6 runs (cell with vacuum): from 10 s (20 atoms, 15 k-points, 3 steps) to 29 s (56 atoms, 6 k-points, 4 steps) on 16 vCPUs (AMD EPYC), summing to 97 s.", "r²SCAN single point, 10 runs: from 7 s (4 atoms, 192 k-points) to 48 s (28 atoms, 16 k-points, cell with vacuum) on 4 vCPUs, summing to 4.3 min.", "r²SCAN single point, 2 runs (cell with vacuum): 22 s (40 atoms, 16 k-points) and 28 s (56 atoms, 8 k-points) on 16 vCPUs (AMD EPYC).", "r²SCAN single point with band energies, 3 runs (cell with vacuum): from 35 s (28 atoms, 24 k-points, bands at 26 k-points) to 58 s (56 atoms, 8 k-points, bands at 14 k-points) on 16 vCPUs (AMD EPYC), summing to 2.1 min.", "r²SCAN single point with band energies (4 atoms, 144 k-points, bands at 1 k-point): 6 s on 4 vCPUs (AMD EPYC).", "HSE06 single point (4 atoms, 144 k-points): 11 s on 16 vCPUs (Intel Xeon).", "HSE06 single point, 3 runs (cell with vacuum): from 2.0 min (20 atoms, 8 k-points) to 6.7 min (36 atoms, 4 k-points) on 16 vCPUs (AMD EPYC), summing to 11 min.", "Together these used 5.1 vCPU-hours.", "These runs were for 3 cuts of its faces together."]}}